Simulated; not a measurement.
{"formula": "IrIn6Sb2", "space_group": "P-62m", "property": "optical response and colour of a metal", "method": {"name": "r²SCAN+rVV10", "program": "dft", "known_error": "In our tests on 21 metals, its reflectance near 633 nm missed the measured one by 4 percentage points in the median, but by 19 to 28 in copper, TiN and AuAl₂, and in an earlier test by 38 in VN."}, "notes": ["The spectrum is that of independent particles, without local fields or spin–orbit coupling. The free electrons' damping isn't calculated, but taken as 0.1 eV. The transitions between bands are smeared by 0.1 eV, and their lifetimes, which would smooth peaks and dips, are left out.", "A reflectance is a flat surface's at normal incidence, and the colour is that of its mirror reflection in daylight. They and ε are means over polarisations. The film is free-standing and has that mean ε, and the sunlight is AM1.5G. The sphere is far smaller than the wavelength, and a value for a range is a mean over photon energy. The dip is the lowest clear local minimum from 390 to 750 nm, and its place is only rough.", "The lowest plasmon is taken as the first energy at which ε₁ rises through zero with an ε₂ under 2, or under 5 if that zero is sharp. The strongest peak of energy loss can lie far higher. Over 8 eV ε₁ often grazes zero, so the plasmon can be many eV wide, and another zero could have counted. Its energy hasn't been tested against measurement."], "structure": {"cell": {"a": 7.724, "c": 4.257}, "sites": [["Ir", "1a", 0, 0, 0], ["In", "3f", 0.3661, 0, 0], ["In", "3g", 0.763, 0, 0.5], ["Sb", "2d", "1/3", "2/3", 0.5]], "relaxed_in": "r²SCAN+rVV10", "starting_structure": "a calculated one from the Alexandria database"}, "values": {"unscreened_plasma_energy_of_free_electrons_eV": 4.4, "least_unscreened_plasma_energy_over_polarisations_eV": 4.32, "polarisation_of_plasmon_and_onset": "none, as they are those of the mean ε", "lowest_plasmon_eV": 12.73, "interband_onset_eV": null, "reflectance_percent": {"450 nm": 64, "550 nm": 66, "633 nm": 68, "650 nm": 68}, "permittivity_at_633_nm": {"ε1": -12, "ε2": 32}, "dip_in_reflectance": {"wavelength_nm": 410, "reflectance_percent": 61}, "interband_ε2": {"0.5 eV": 95, "0.75 eV": 70, "1 eV": 53, "1.25 eV": 41, "1.5 eV": 41, "2 eV": 30, "3 eV": 17, "5 eV": 5.5}, "plasmonic_quality_−ε1/ε2_at_633_nm": 0.39, "colour_CIELAB": {"L*": 85, "a*": 0, "b*": 3, "C*": 3}, "sunlight_absorbed_by_an_opaque_piece_percent": 31, "daylight_through_a_10_nm_film_percent": 16, "width_of_hyperbolic_range_eV": 0.0, "absorption_of_a_small_sphere_in_water_um2_per_um3": {"400 to 700 nm": 12, "700 to 1350 nm": 3.3}, "mean_interband_ε2_from_800_to_2500_nm": 58}, "ground_state": {"method": "r²SCAN+rVV10", "program": "dft", "energy_above_hull_meV_per_atom": 116, "magnetic_order": "none"}, "notes_on_the_results": {"notes": ["The free electrons' plasma energy is 4.40 eV (4.3 across c and 4.6 along c). With the transitions between bands, the lowest plasmon lies at 12.73 eV, where the mean ε₁ rises through zero and ε₂, with the free electrons' part, is 0.38.", "The mean ε₂ of the transitions between bands is already over 1 at 0.3 eV, the lowest energy that is looked at, so no onset is given. A clear window, in which it stays under 1 just above the plasmon, is looked for only where the plasmon lies under 5 eV.", "At 633 nm, depending on the polarisation, it reflects 70% across c and 62% along c, a contrast of 9 points by the unrounded values.", "The absorption of a small sphere of it in water has no strong, clear peak between 0.5 and 5 eV, but rises to 76 μm² per μm³ by 5 eV. The sphere's plasmon needs ε₁ near −3.5 and a small ε₂."]}, "run_times": {"this_property": ["r²SCAN+rVV10 single point with independent-particle optics (9 atoms, 360 k-points, 131 bands, k·p interpolation between the k-points): 3.5 min on 4 vCPUs (Intel Xeon)."]}}